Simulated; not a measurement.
{"material": "amorphous Si₅₇Ge₂₉Ca₁₄ oxide", "family": "silicate glasses and oxynitrides", "design": {"base": "Si", "second": "Ca", "second_percent": 14, "third": "Ge", "third_percent": 29, "fourth": null, "fourth_percent": 0, "nitrogen": 0}, "nominal_atomic_percent": {"Ca": 4.9, "Ge": 10.14, "O": 65.03, "Si": 19.93}, "method": "One cell of this glass, which learned potentials quenched from the melt and DFT then relaxed. One cell's values scatter about the glass's. Springs kept the hot anions from pairing. So fast a quench leaves more disorder than a real glass has, and the composition may really crystallise or unmix. VASP then calculated the cells in r²SCAN+rVV10 at one k-point, without spin. A cell counts as relaxed if no force is over 0.15 eV/Å. A learned potential proposes how the ions follow a strain or a field, and directions in which it slides are pinned. That can leave one cell's modulus a fifth too high. The moduli are Voigt's averages, an upper bound. Neighbours are counted within 1.32 times the cation's usual distance to its three nearest anions, and their means are over the cations. The mean bond length averages each kind of bond's median. The formation energy is from the elements' crystals and molecules, whose runs had their own cutoff and k-meshes, with no correction. The electrons' responses are plain r²SCAN's. The spectrum is of independent electrons on a finer mesh, with the empty bands raised by HSE06's shift. Tauc's line is fitted where α is 30,000 to 200,000 per cm, and no gap is given where it ends well below the cells' lowest transitions. The index is at 633 nm, from ε∞ in a finite field, with that spectrum's dispersion.", "check_against_measurements": {"summary": "Against measurements on dense films and bulk glasses of oxides and oxynitrides, this method's mean error, and its root-mean-square error in a change, were: density 1% low and 5% (45 cases); Young's modulus 18% low and 21% (29 cases); index 1% high and 3% (34 cases); dielectric constant κ 3% low and 37% (76 cases); Tauc gap 13% low and 23% (31 cases, and 1 with no value). Over amorphous materials of all sorts, they were 1% high and 2% for 50 bond lengths, and 1% high and 13% for 53 coordination numbers. No formation energy or thermal conductivity was compared.", "properties": {"density": {"bar": "met", "least_change_taken_as_resolved": "12%"}, "Young's modulus": {"bar": "missed, with an error in a change of 21% (23% among films), against a bar of 11% and 64% for predicting no change", "least_change_taken_as_resolved": "26%"}, "refractive index": {"bar": "missed, with an error in a change of 4.1% among films, against a bar of 3.5% and 19% for predicting no change", "least_change_taken_as_resolved": "7%"}, "dielectric constant κ": {"bar": "missed, with an error in a change of 37% (45% among films), against a bar of 15% and 90% for predicting no change", "least_change_taken_as_resolved": "57%"}, "Tauc gap": {"bar": "missed, with an error in a change of 23%, against a bar of 9% and 39% for predicting no change", "least_change_taken_as_resolved": "26%"}, "mean bond length": {"bar": "missed, with an error in a change of 2.7% among films, against a bar of 2% and 22% for predicting no change", "least_change_taken_as_resolved": "4%"}, "mean coordination number": {"bar": "missed, with an error in a change of 13% (15% among films), against a bar of 10% and 69% for predicting no change", "least_change_taken_as_resolved": "17%"}}}, "atoms_in_the_cell": {"Ca": 5, "Ge": 11, "O": 67, "Si": 20}, "density_g_per_cm3": 3.04, "youngs_modulus_gpa": 70.955, "mean_coordination": 4.417, "mean_bond_length_angstrom": 1.823, "formation_energy_ev_per_atom": -2.645, "bulk_modulus_gpa": 50.329, "shear_modulus_gpa": 28.045, "failures": [], "structure_from_the_learned_potential": {"cubic_cell_side_angstrom": 11.338, "positions_angstrom": {"Ca": [[3.014, 2.91, 1.469], [1.252, 5.454, 2.532], [6.121, 3.619, 8.123], [3.504, 4.09, 4.953], [3.072, 9.026, 2.795]], "Ge": [[10.168, 2.014, 10.049], [3.237, 5.346, 8.113], [6.804, 4.728, 0.638], [7.694, 0.882, 8.524], [1.974, 10.398, 5.272], [6.57, 9.391, 7.88], [6.702, 1.587, 5.394], [2.849, 6.167, 11.042], [7.752, 6.844, 9.685], [3.833, 8.342, 6.924], [2.288, 1.383, 7.17]], "O": [[9.687, 1.675, 0.365], [8.118, 1.576, 4.424], [3.263, 0.94, 8.524], [0.626, 9.539, 9.793], [3.007, 9.015, 5.481], [8.685, 2.242, 9.164], [10.736, 1.858, 4.274], [8.497, 7.911, 10.831], [8.86, 5.741, 8.897], [7.453, 7.641, 4.19], [4.336, 10.236, 1.644], [1.031, 2.405, 2.161], [5.844, 3.286, 0.471], [9.974, 8.412, 3.856], [10.478, 4.328, 7.385], [1.741, 7.355, 10.429], [2.004, 0.255, 10.798], [5.407, 8.085, 5.88], [3.343, 1.831, 5.846], [9.468, 0.254, 2.573], [4.872, 7.444, 3.35], [1.408, 11.3, 6.628], [2.125, 4.846, 0.496], [8.178, 8.716, 1.962], [8.341, 4.264, 1.298], [8.174, 4.466, 3.996], [1.281, 3.906, 4.313], [0.444, 7.748, 5.609], [6.781, 5.537, 10.418], [5.976, 5.694, 4.971], [3.494, 6.572, 6.885], [8.708, 10.539, 0.228], [10.519, 4.126, 2.835], [6.286, 1.867, 9.554], [10.122, 9.25, 7.031], [6.362, 9.299, 0.158], [0.764, 9.898, 4.132], [11.056, 0.589, 9.569], [6.899, 7.735, 8.467], [4.021, 1.839, 10.884], [3.922, 5.761, 9.689], [6.018, 5.718, 1.82], [0.191, 7.467, 8.26], [1.532, 4.999, 8.409], [6.162, 3.279, 5.322], [2.537, 8.675, 8.18], [1.138, 7.595, 3.028], [9.623, 6.695, 6.565], [2.981, 11.249, 4.087], [6.11, 0.589, 0.576], [9.193, 6.368, 2.55], [7.094, 10.634, 9.043], [9.088, 0.308, 7.535], [7.583, 9.757, 6.475], [4.433, 10.67, 10.349], [3.583, 5.153, 2.906], [4.08, 4.019, 7.413], [1.099, 2.585, 7.463], [5.445, 0.557, 4.816], [4.007, 2.354, 3.421], [9.582, 10.893, 5.092], [4.852, 9.533, 7.797], [11.215, 3.375, 9.725], [3.778, 7.024, 1.01], [11.212, 10.841, 0.676], [7.885, 4.72, 6.647], [6.768, 1.584, 7.14]], "Si": [[9.063, 4.766, 2.672], [5.274, 10.487, 0.421], [10.783, 7.798, 6.874], [5.681, 1.864, 11.036], [0.297, 2.96, 3.445], [3.402, 0.529, 10.073], [9.523, 0.808, 4.089], [7.121, 4.583, 5.178], [0.232, 8.344, 4.1], [5.93, 7.3, 4.621], [7.936, 9.137, 0.432], [1.336, 8.246, 9.135], [0.431, 3.829, 8.256], [9.246, 5.361, 7.375], [3.959, 1.159, 4.437], [9.095, 10.388, 6.547], [9.765, 0.172, 1.003], [8.681, 7.783, 3.152], [4.535, 6.243, 2.246], [0.552, 10.938, 10.543]]}}, "structure_relaxed_by_dft": {"cubic_cell_side_angstrom": 11.287, "positions_angstrom": {"Ca": [[3.033, 2.897, 1.454], [1.266, 5.399, 2.487], [6.134, 3.633, 8.16], [3.545, 4.085, 4.933], [3.062, 8.982, 2.814]], "Ge": [[10.108, 2.051, 9.987], [3.255, 5.325, 8.053], [6.776, 4.689, 0.659], [7.644, 0.888, 8.497], [1.951, 10.37, 5.241], [6.517, 9.35, 7.844], [6.656, 1.552, 5.385], [2.874, 6.156, 10.973], [7.715, 6.811, 9.644], [3.798, 8.309, 6.891], [2.304, 1.403, 7.13]], "O": [[9.624, 1.716, 0.356], [8.092, 1.579, 4.439], [3.32, 0.958, 8.454], [0.549, 9.478, 9.736], [2.998, 8.991, 5.437], [8.635, 2.289, 9.086], [10.715, 1.837, 4.282], [8.489, 7.883, 10.769], [8.812, 5.692, 8.858], [7.421, 7.601, 4.169], [4.292, 10.18, 1.636], [1.045, 2.42, 2.153], [5.777, 3.272, 0.51], [9.938, 8.327, 3.853], [10.444, 4.317, 7.325], [1.724, 7.328, 10.402], [1.984, 0.231, 10.667], [5.395, 8.072, 5.882], [3.348, 1.837, 5.793], [9.406, 0.285, 2.559], [4.848, 7.426, 3.353], [1.401, 11.266, 6.61], [2.167, 4.808, 0.459], [8.168, 8.707, 1.949], [8.309, 4.183, 1.3], [8.124, 4.449, 3.981], [1.312, 3.887, 4.321], [0.449, 7.697, 5.613], [6.749, 5.491, 10.381], [5.928, 5.669, 4.969], [3.478, 6.535, 6.804], [8.662, 10.526, 0.2], [10.483, 4.111, 2.863], [6.275, 1.856, 9.553], [10.066, 9.208, 7.03], [6.334, 9.229, 0.158], [0.747, 9.841, 4.108], [10.969, 0.61, 9.5], [6.836, 7.682, 8.429], [3.998, 1.81, 10.849], [3.957, 5.782, 9.617], [6.028, 5.716, 1.836], [0.13, 7.378, 8.251], [1.553, 4.999, 8.381], [6.1, 3.241, 5.272], [2.463, 8.609, 8.116], [1.162, 7.526, 3.031], [9.529, 6.665, 6.514], [2.939, 11.217, 4.039], [6.083, 0.569, 0.616], [9.122, 6.329, 2.489], [7.066, 10.575, 9.023], [9.031, 0.334, 7.489], [7.531, 9.723, 6.438], [4.43, 10.608, 10.295], [3.582, 5.126, 2.882], [4.102, 3.98, 7.393], [1.105, 2.587, 7.442], [5.414, 0.506, 4.785], [4.035, 2.344, 3.373], [9.549, 10.82, 5.062], [4.791, 9.505, 7.788], [11.166, 3.411, 9.691], [3.797, 7.009, 0.996], [11.158, 10.83, 0.664], [7.833, 4.66, 6.624], [6.684, 1.581, 7.131]], "Si": [[9.023, 4.73, 2.664], [5.251, 10.417, 0.426], [10.704, 7.747, 6.855], [5.652, 1.842, 11.025], [0.32, 2.945, 3.459], [3.402, 0.514, 9.999], [9.488, 0.804, 4.085], [7.062, 4.54, 5.156], [0.243, 8.276, 4.097], [5.906, 7.279, 4.623], [7.915, 9.111, 0.415], [1.278, 8.186, 9.098], [0.441, 3.842, 8.217], [9.19, 5.322, 7.33], [3.951, 1.148, 4.388], [9.049, 10.345, 6.523], [9.709, 0.211, 0.991], [8.642, 7.742, 3.125], [4.534, 6.231, 2.244], [0.515, 10.891, 10.461]]}}, "run_times": ["melt and quench on the learned potential PET-MAD-S 1.6 (with VASP's single points, to correct its pressure), 6 runs (100 to 103 atoms): 6,732 to 13,722 s each on 4 vCPUs (AMD EPYC).", "r²SCAN+rVV10 relaxation in VASP, 6 runs (100 to 103 atoms): 502 to 1,943 s each on 16 vCPUs (AMD EPYC, Intel Xeon).", "r²SCAN response to a field in VASP, 4 runs (100 atoms): 1,491 to 2,813 s each on 16 vCPUs (AMD EPYC).", "r²SCAN+rVV10 force constants in VASP, 4 runs (100 atoms): 983 to 1,769 s each on 16 vCPUs (AMD EPYC, Intel Xeon).", "r²SCAN+rVV10 elastic constants in VASP, 5 runs (100 to 103 atoms): 1,544 to 2,360 s each on 16 vCPUs (AMD EPYC, Intel Xeon).", "HSE06 levels in VASP, 4 runs (100 atoms): 204 to 338 s each on 16 vCPUs (AMD EPYC, Intel Xeon).", "r²SCAN optical spectrum in VASP, 4 runs (100 atoms): 543 to 1,204 s each on 16 vCPUs (AMD EPYC).", "r²SCAN response to a field in VASP (again, by damped steps, as the Born charges had missed their sum rule), 2 runs (100 atoms): 2,134 to 3,819 s each on 16 vCPUs (AMD EPYC).", "r²SCAN+rVV10 elastic constants in VASP, with no result: 1,800 s on 16 vCPUs (Intel Xeon)."]}